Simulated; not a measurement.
{"formula": "Zr4InSbN2", "space_group": "P-6m2", "property": "Mössbauer parameters", "of": {"nucleus": "121Sb"}, "method": {"name": "r²SCAN", "program": "dft", "known_error": "In our tests its isomer shifts missed 16 measured ones by 0.5 mm/s on average, and its quadrupole couplings missed 83 measured ones of various elements, three of them Sb's, by 10% in the median."}, "notes": ["The parameters are for atoms at rest. Velocities are for the γ ray of 37.13 keV. The coupling is eQVzz, for the ground level's tabulated quadrupole moment Q of −543 mb (Stone, IAEA, INDC(NDS)-0833, 2021).", "The isomer shift is against InSb, from the density at the nucleus by a straight line that is fitted to the measured shifts of 16 sites. In our tests that line put InSb itself at +0.47 mm/s, and not at zero. How well it ranks similar crystals hasn't been tested.", "Spin–orbit coupling is left out, which can move the gradients at and beside In and Sb. In our tests it moved some heavy elements' by next to nothing, and Bi's in Bi₂Se₃ by over half."], "structure": {"cell": {"a": 3.388, "c": 14.093}, "sites": [["Zr", "2g", 0, 0, 0.3434], ["Zr", "2h", "1/3", "2/3", 0.1739], ["In", "1a", 0, 0, 0], ["Sb", "1d", "1/3", "2/3", 0.5], ["N", "2i", "2/3", "1/3", 0.2561]], "relaxed_in": "r²SCAN", "starting_structure": "a calculated one from the Open Quantum Materials Database"}, "values": {"sites": {"Sb": {"isomer_shift_mm_per_s": 0.84, "quadrupole_coupling_mm_per_s": 5.0, "Vzz_1e21_V_per_m2": -11.4, "asymmetry": 0, "Vzz_axis": "along c"}}}, "ground_state": {"method": "r²SCAN", "program": "dft", "energy_above_hull_meV_per_atom": 101, "magnetic_order": "none"}, "notes_on_the_results": {"notes": ["By Löwdin's projections, Sb's valence shell holds 1.53 s and 3.62 p electrons, of which the p orbital along the axis of Vzz holds 1.30 electrons, and the two across it 1.16 each on average. These counts move charge from anions to cations, so they compare only between sites with like neighbours, and to about 0.03 electron. In our tests an imbalance of under 0.2 electron followed the gradient poorly. In a few test crystals an s electron was worth about −19 mm/s of shift, and a p electron +1."]}, "run_times": {"this_property": ["r²SCAN single point with electric field gradients (8 atoms, 3,456 k-points): 14 s on 16 vCPUs (AMD EPYC).", "r²SCAN single point with electric field gradients (8 atoms, 1,805 k-points): 56 s on 4 vCPUs (Intel Xeon).", "r²SCAN single point (8 atoms, 900 k-points): 36 s on 4 vCPUs (Intel Xeon).", "Together these used 9.9 vCPU-minutes."]}}